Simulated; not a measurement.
{"formula": "Mg3Ag4Ga2", "space_group": "C2/m", "property": "electric field gradients and quadrupole couplings", "method": {"name": "r²SCAN", "program": "dft", "known_error": "In our tests on 74 crystals, 83 quadrupole couplings of various elements lay typically 10% from the measured ones, and within 25% four times in five, though small ones can be far off."}, "notes": ["The gradients are for atoms at rest. Vzz is the tensor's principal value of largest size. A coupling is the size of eQVzz/h, for the isotope's tabulated quadrupole moment Q (Stone, IAEA, INDC(NDS)-0833, 2021). A site's number counts its element's sites in the structure's order."], "caution": "Some of these results are doubtful; see the notes after them.", "structure": {"cell": {"a": 8.552, "b": 4.422, "c": 8.52, "beta": 92.02}, "sites": [["Mg", "2a", 0, 0, 0], ["Mg", "4i", 0.3728, 0, 0.2311], ["Ag", "4i", 0.0537, 0, 0.3347], ["Ag", "4i", 0.3156, 0, 0.8955], ["Ga", "4i", 0.2564, 0, 0.5881]], "relaxed_in": "r²SCAN", "starting_structure": "a calculated one from the Alexandria database"}, "values": {"sites": {"Mg1": {"Vzz_1e21_V_per_m2": 0.23, "asymmetry": 0.05, "isotope": "25Mg", "quadrupole_coupling_size_MHz": 1.13, "highest_NQR_line_MHz": 0.339}, "Mg2": {"Vzz_1e21_V_per_m2": 0.59, "asymmetry": 0.8, "isotope": "25Mg", "quadrupole_coupling_size_MHz": 2.86, "highest_NQR_line_MHz": 0.781}, "Ag1": {"Vzz_1e21_V_per_m2": -2.88, "asymmetry": 0.24}, "Ag2": {"Vzz_1e21_V_per_m2": -3.35, "asymmetry": 0.81}, "Ga": {"Vzz_1e21_V_per_m2": 2.93, "asymmetry": 0.4, "Vzz_axis": "at 69° to its shortest bond (to Ag)", "isotope": "69Ga", "quadrupole_coupling_size_MHz": 12.1, "highest_NQR_line_MHz": 6.22}}}, "ground_state": {"method": "r²SCAN", "program": "dft", "energy_above_hull_meV_per_atom": 27, "magnetic_order": "none"}, "notes_on_the_results": {"notes": ["By Löwdin's projections, Ga's p orbital along the axis of Vzz holds 0.98 electrons, and the two across it 0.97 each on average. These counts move charge from anions to cations, so they compare only between sites with like neighbours, and to about 0.03 electron. In our tests an imbalance of under 0.2 electron followed the gradient poorly.", "At Mg1, Mg2, Ag1 and Ag2, a coarser mesh of k-points may change the gradient by up to a quarter, or by 0.04 × 10²¹ V/m² where it is small.", "Where the asymmetry is near 1, Vzz's sign and axis say little.", "The remaining notes are on the crystal's structure and ground state.", "The crystal's relaxation moved far from the starting structure."]}, "run_times": {"this_property": ["r²SCAN single point with electric field gradients, 2 runs (9 atoms): 11 s (1,296 k-points) and 28 s (2,560 k-points) on 16 vCPUs (AMD EPYC).", "r²SCAN single point (9 atoms, 576 k-points): 14 s on 16 vCPUs (AMD EPYC).", "Together these used 14 vCPU-minutes."]}}